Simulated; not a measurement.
{"title": "The binding of Co–P pairs in Cu", "host": {"structure": "face-centred cubic", "space_group": "Fm-3m (225)", "sites_in_the_supercell": 108, "its_shortest_side_Å": 10.7}, "method": "Plane-wave PAW DFT in VASP 6.6.1, at 0 K and with no zero-point energy, in one periodic supercell of the ideal crystal. The learned potential PET-MAD proposed starts, and r²SCAN relaxed them. PBEsol and RPBE are single points on those structures, scaled to each one's own volume, and might themselves prefer others. All three share r²SCAN's corrections for a denser k-mesh and for elastic images. Relaxations were at a fixed lattice, at 420 eV on a 2×2×2 shifted mesh. The pairs' began shaken, and any symmetry that they nearly ended with was then made exact. The guests' values are from final single points at 500 eV, on a 4×4×4 shifted mesh, with Gaussian smearing of 0.2 eV extrapolated to none. The denser mesh is 6×6×6 shifted, with r²SCAN's density held, so VASP warns of its stress and forces, which aren't used. The potential relaxed 16 placings of the pair, and r²SCAN 3 of those: the nearest few, and the potential's lowest. So a lower form, or a bound one further apart, can have been missed. Sites are compared without the correction for images, with a replaced atom going to the bulk. Alone, Co was relaxed with spin. The pairs were relaxed with spin, from one set of starting moments. A run with spin began with a few cycles of PBEsol+U, which aren't meant to converge, so that its moments started full. No value has a U.", "definitions": "A binding energy is the total energy of the two lone guests' cells, less that of the pair's cell and the perfect one, so it's positive where they attract. It's corrected for each cell's elastic energy with its periodic images, by point dipoles in an anisotropic continuum, from r²SCAN's stresses and stiffness in all three methods. Each guest is on the site that r²SCAN found lowest for it alone, of those listed as tried, and may shift in a pair. Only the lowest place of each sort is given, and another, such as a second kind of void, can lie within 0.03 eV. The host lacks only the atoms that the guests replace. No further vacancy, antisite or third guest takes part, and nothing precipitates, though any of those may lie far lower. Spins are collinear, with no spin–orbit coupling. A relaxation volume is that by which the free crystal would swell, and a moment is that in the atom's own sphere. A guest's neighbours are the host's atoms up to 0.35 Å beyond its nearest. A lone guest's offset of under 0.1 Å from its site may only be left from a shaken start.", "lab_check": "Pairs of two substitutional guests narrowly missed one of our marks against measurements. For five first-neighbour pairs of In in Cu and Ag, measured by perturbed angular correlation (tabulated by Baumvol et al., Phys. Rev. B 22, 5115), r²SCAN's mean error is 0.032 eV, or 29% of their mean binding, where the mark was 30%. But its mean error in their differences is 78% of the mean difference, where the mark was 70%. The sign is right in those five, and in five of six others of In in Ag (measured by Sternik and Królas). The sixth, In–Mn, attracts in the lab, while r²SCAN finds next to no binding. No other host, and no non-metal guest, was checked.", "known_errors": "The cell's size is probably the largest error. Going from 108 to 256 atoms moved r²SCAN's binding energy of the closest pair by 0.004 eV (2%) for Al–Al in Cu and 0.005 (10%) for Cu–Cu in Al, but by 0.08 (48%) for Ti–O in Al, whose greatest fell by 0.06 (60%). So one of under about 0.1 eV may be the cell's, even where the methods agree. Relaxing at the coarser settings can leave 0.02 eV, which is 20% of a weak binding of 0.1 eV. In five cases, denser meshes moved r²SCAN's by up to 0.024 eV (at most 14% of a case's largest), and the other two methods', with the shared correction, by up to 0.04 (at most 42%). In two, a higher cutoff with harder datasets moved them by up to 0.008 eV (5%). Those tests moved a lone guest's relaxation volume by up to 1.3 Å³ (20%). A harder search with the same potential, from another seed, found no lower pair in 6 of 6 cases. All these tests were in Al or Cu, but for one of the self-consistent mesh in Mo. Halving the smearing moves a binding energy by 0.005 eV on average (5% of a weak one), and by up to 0.025. No second code has repeated these values.", "host's_volume_per_atom_Å³": {"r²SCAN": 11.39, "PBEsol": 11.31, "RPBE": 12.41}, "lone_guests_in_r²SCAN": {"Co": {"site": "in place of Cu", "neighbours_Å": "12 Cu at 2.53", "off_its_site_Å": 0.0, "Bader_charge": 0.2, "moment_μB": 1.87, "relaxation_volume_Å³": 0.6, "principal_elastic_dipoles_eV": [0.6, 0.6, 0.6]}, "P": {"site": "in place of Cu", "other_sites_tried_eV_above_it": {"between the sites": 2.35}, "neighbours_Å": "12 Cu at 2.53", "off_its_site_Å": 0.0, "Bader_charge": -0.57, "relaxation_volume_Å³": 1.1, "principal_elastic_dipoles_eV": [1.2, 1.2, 1.2]}}, "pairs": [{"distance_Å": 2.44, "binding_energy_eV": {"r²SCAN": -0.004, "PBEsol": 0.233, "RPBE": 0.166}, "of_which_the_corrections_eV": {"for_images": 0.0, "to_the_densest_mesh": -0.013}, "r²SCAN": {"their_sites'_distance_Å": 2.53, "shared_neighbours": 4, "change_in_relaxation_volume_Å³": -1.0, "host's_largest_move_Å": 0.04, "Co": {"neighbours_Å": "4 Cu at 2.53, 2 Cu at 2.54, 4 Cu at 2.55, 1 Cu at 2.56", "off_its_site_Å": 0.05, "Bader_charge": 0.18, "moment_μB": 1.68}, "P": {"neighbours_Å": "2 Cu at 2.51, 4 Cu at 2.53, 4 Cu at 2.55, 1 Cu at 2.56", "off_its_site_Å": 0.04, "Bader_charge": -0.57, "moment_μB": 0.0}}}, {"distance_Å": 3.59, "binding_energy_eV": {"r²SCAN": -0.043, "PBEsol": -0.029, "RPBE": -0.031}, "of_which_the_corrections_eV": {"for_images": 0.0, "to_the_densest_mesh": 0.002}, "r²SCAN": {"their_sites'_distance_Å": 3.57, "shared_neighbours": 4, "change_in_relaxation_volume_Å³": 0.0, "host's_largest_move_Å": 0.03, "Co": {"neighbours_Å": "4 Cu at 2.52, 4 Cu at 2.53, 4 Cu at 2.55", "off_its_site_Å": 0.03, "Bader_charge": 0.2, "moment_μB": 1.89}, "P": {"neighbours_Å": "4 Cu at 2.52, 4 Cu at 2.53, 4 Cu at 2.54", "off_its_site_Å": 0.01, "Bader_charge": -0.56, "moment_μB": 0.0}}}, {"distance_Å": 4.38, "binding_energy_eV": {"r²SCAN": 0.009, "PBEsol": 0.042, "RPBE": 0.03}, "of_which_the_corrections_eV": {"for_images": 0.0, "to_the_densest_mesh": -0.004}, "r²SCAN": {"their_sites'_distance_Å": 4.37, "shared_neighbours": 2, "change_in_relaxation_volume_Å³": -0.1, "host's_largest_move_Å": 0.03, "Co": {"neighbours_Å": "12 Cu at 2.53", "off_its_site_Å": 0.0, "Bader_charge": 0.2, "moment_μB": 1.87}, "P": {"neighbours_Å": "1 Cu at 2.51, 4 Cu at 2.52, 6 Cu at 2.53, 1 Cu at 2.54", "off_its_site_Å": 0.01, "Bader_charge": -0.57, "moment_μB": 0.0}}}], "greatest_binding_energy_of_these_eV": {"r²SCAN": 0.009, "PBEsol": 0.233, "RPBE": 0.166}, "the_methods'_agreement": {"the_closest_form": "is within 0.02 eV of no binding in r²SCAN; attracts in PBEsol and RPBE", "each_method's_lowest_form": "is within 0.02 eV of no binding in r²SCAN; attracts in PBEsol and RPBE", "methods_that_prefer_another_form_than_r²SCAN's_by_over_0.02_eV": ["PBEsol", "RPBE"]}, "atoms_near_r²SCAN's_lowest_pair_Å": "Co 0.00 0.00 0.00; P 1.79 1.79 -3.58; Cu 3.57 3.57 -3.57; Cu 1.79 3.57 -5.36; Cu 3.57 1.79 -5.36; Cu 0.00 3.57 -3.57; Cu 3.57 0.00 -3.57; Cu 1.78 0.00 -5.36; Cu 0.00 1.78 -5.36; Cu -1.79 0.00 -1.79; Cu 0.00 -1.79 -1.79; Cu 1.79 1.79 0.03; Cu -1.79 -1.79 0.00; Cu 1.79 -0.01 1.79; Cu -1.79 1.79 0.00; Cu -0.01 1.79 1.79; Cu 1.79 -1.79 0.00; Cu 1.79 0.00 -1.79; Cu 0.00 1.79 -1.79; Cu -1.79 0.00 1.79; Cu 0.00 -1.79 1.79; Cu 1.79 3.58 -1.78; Cu 3.58 1.79 -1.78; Cu 0.00 0.00 -3.57", "run_times": ["a reference's energy against its size, by r²SCAN in VASP (1 atoms): 138 s on 32 vCPUs (AMD EPYC).", "a reference's energy against its size, by PBEsol in VASP (1 atoms): 50 s on 32 vCPUs (AMD EPYC).", "a reference's energy against its size, by RPBE in VASP (1 atoms): 55 s on 32 vCPUs (AMD EPYC).", "a relaxation by r²SCAN at the quick settings, in VASP, 12 runs (108 to 109 atoms): 539 to 5,994 s each on 32 vCPUs (AMD EPYC, Intel Xeon).", "the strained host, for its stiffness, by r²SCAN in VASP, 6 runs (1 atoms): 391 to 592 s each on 32 vCPUs (AMD EPYC).", "tests of the perfect cell for a distortion and a moment, by r²SCAN in VASP (108 atoms): 4,659 s on 32 vCPUs (AMD EPYC).", "a single point by r²SCAN at the final settings, and on a denser mesh with its density held, in VASP, 10 runs (108 to 109 atoms): 1,331 to 38,619 s each on 32 vCPUs (AMD EPYC, Intel Xeon).", "a search with the learned potential PET-MAD, 5 runs: 32 to 179 s each on 8 vCPUs (AMD EPYC, Intel Xeon).", "a single point by PBEsol at the final settings, in VASP, 6 runs (108 atoms): 366 to 15,772 s each on 32 vCPUs (AMD EPYC, Intel Xeon).", "a single point by RPBE at the final settings, in VASP, 6 runs (108 atoms): 449 to 8,804 s each on 32 vCPUs (AMD EPYC, Intel Xeon)."]}